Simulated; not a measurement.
{"formula": "TiCoAs", "space_group": "F-43m", "property": "band gap under pressure", "method": {"name": "r²SCAN, from cells of slightly less and more volume with the shape and atoms relaxed, at 0 K", "program": "dft", "known_error": "In our tests of r²SCAN on nine mostly stiff crystals without moments, the gap's dE/d ln V was on average 1.0 eV from the measured one and its dE/dP 7 meV per GPa, though a soft crystal's error per GPa can be many times that."}, "notes": ["The remaining notes are on the crystal's structure and ground state.", "The gap in r²SCAN is typically 20 to 30% too narrow, by our tests."], "values": {"gap_slope_with_pressure_meV_per_GPa": 9.8, "gap_slope_with_log_volume_eV": -1.73, "least_direct_gap_slope_with_log_volume_eV": -2.71, "hydrostatic_bulk_modulus_GPa": 177}, "structure": {"cell": {"a": 5.566}, "sites": [["Ti", "4a", 0, 0, 0], ["Co", "4c", 0.25, 0.25, 0.25], ["As", "4b", 0.5, 0.5, 0.5]], "relaxed_in": "r²SCAN", "starting_structure": "a calculated one from the Open Quantum Materials Database"}, "ground_state": {"method": "r²SCAN", "program": "dft", "energy_above_hull_meV_per_atom": 0, "band_gap_eV": 1.46, "magnetic_order": "none"}, "notes_on_the_results": {"notes": ["With 2% less and more volume (steps of 0.02 in ln V), and the shape and atoms relaxed, the pressure changes by +3.70 and −3.38 GPa, which is a bulk modulus of 177 GPa.", "The r²SCAN gap changes by +35 meV when squeezed and by −34 meV when stretched, so dE/d ln V is −1.73 eV and dE/dP is 9.8 meV per GPa.", "The least direct gap changes by +55 meV when squeezed and by −54 meV when stretched, so its dE/d ln V is −2.71 eV and its dE/dP is 15.3 meV per GPa."]}, "run_times": {"this_property": ["r²SCAN relaxation in a fixed cell, 3 runs (3 atoms, 1,024 k-points, 1 step): 5 to 6 s each on 4 vCPUs (AMD EPYC), summing to 16 s.", "r²SCAN single point with band energies, 3 runs (3 atoms, 6×6×6 k-mesh, bands at 33 k-points): 3 to 6 s each on 4 vCPUs (AMD EPYC), summing to 14 s.", "Together these used 2.0 vCPU-minutes."]}}